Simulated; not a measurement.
{"formula": "K2CrBr4", "space_group": "P4/mmm", "property": "magnetic ground state among collinear orders", "method": {"name": "r²SCAN+U+rVV10 (U = 1 eV on Cr)", "program": "dft", "known_error": "On oxides and halides with a U in our tests, it told rightly whether a magnet has a net moment or is an antiferromagnet in 158 of 184, missed measured ordered moments by 0.3 μB on average, and gave an order to 10 of 11 that really have none. Its competing phases and elements may have used any of our builds. Put on one zero, their energies agreed within 0.13 meV per atom in nine of ten, but about one magnetic run in fifty ended in another state."}, "notes": ["The moments are spins alone, and a site's is that within a sphere whose radius is about 0.4 of its atom's shortest bond.", "In our tests on five chlorides and bromides, the gap in r²SCAN with a U was up to 1.5 eV too narrow."], "caution": "Some of these results are doubtful; see the notes after them.", "values": {"magnetic_order": "antiferromagnetic", "kind_of_order_is_decided_in_this_method": true, "net_moment_μB_per_formula_unit": 0.0, "site_moments_μB": {"Cr": [3.51, -3.51]}, "list_of_orders": [{"order": "the ground state's order (spins opposed in all of the Cr–Cr pairs at 4.15 Å and all at 7.51 Å)", "energy_meV_per_magnetic_atom": -18.7}, {"order": "spins opposed in all of the Cr–Cr pairs at 4.15 Å and half at 7.51 Å", "energy_meV_per_magnetic_atom": -18.1}, {"order": "spins opposed in all of the Cr–Cr pairs at 4.15 Å and none at 7.51 Å", "energy_meV_per_magnetic_atom": -17.4}, {"order": "spins opposed in none of the Cr–Cr pairs at 4.15 Å and all at 7.51 Å", "energy_meV_per_magnetic_atom": -1.4}, {"order": "parallel spins", "energy_meV_per_magnetic_atom": 0}]}, "structure": {"cell": {"a": 7.514, "c": 4.151}, "sites": [["K", "2e", 0, 0.5, 0.5], ["Cr", "1a", 0, 0, 0], ["Br", "4j", 0.2361, 0.2361, 0]], "relaxed_in": "r²SCAN+U+rVV10 (U = 1 eV on Cr)", "starting_structure": "a calculated one, made by putting other elements into a structure from the Materials Project or the Crystallography Open Database and relaxing it with the learned potential PET-OMat"}, "ground_state": {"method": "r²SCAN+U+rVV10", "program": "dft", "energy_above_hull_meV_per_atom": 29}, "notes_on_the_results": {"notes": ["By their coarse meshes of k-points, the list's energies can be several meV off.", "Spins are opposed in all of the Cr–Cr pairs at 4.15 Å. The spins form alternating (111) layers, 3.3 Å apart.", "This is the lowest state found from six collinear starts. The list's distances and energies, per Cr, are from rougher runs with fewer k-points, on the structure relaxed from parallel spins. With the full k-points, and relaxed only where that promised a gain, this state lies 18.7 meV per Cr below parallel spins. Relaxing this order promised next to no gain, so its structure is the one to which the parallel start relaxed. The list leaves out further states, from −0.7 up.", "The electrons with a U may settle in several states, and this is the lowest that a search found in this cell."]}}